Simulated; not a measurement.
{"formula": "TaCoSi", "space_group": "Pnma", "property": "relaxed structure and formation energy", "method": {"name": "r²SCAN", "program": "dft", "known_error": "On alloys and other crystals with few anions or none in our tests, it missed measured formation enthalpies by 0.05 eV per atom and volumes by 1.5% on average."}, "notes": ["A learned potential took the relaxation's first steps, and DFT finished it. No distortion of lower symmetry was looked for, except any that an order of spins or orbitals brings, so the crystal may be unstable against one.", "The values with spin–orbit coupling rest on a further run, with no atom moved. All the others leave it out.", "The hull is built from a list of measured and predicted phases of these elements, in the same method. Most of those were relaxed by a learned potential and then loosely by DFT, which in a few left the potential's cell as it was.", "In our tests the cohesive energies of 22 transition metals missed by 0.4 eV per atom on average, and a compound carries its elements' errors in proportion.", "The states at the Fermi level are averaged over about 0.1 eV.", "The formation energy is relative to bcc Ta, ferromagnetic fcc Co (lower in r²SCAN than its usual form) and diamond Si.", "r²SCAN puts the magnetic metals Cr, Fe and Co too low in energy beside many of their compounds, so one that has been made can seem unstable, most of all where that element is among its competing phases. In our tests, the formation energies of CoSb, Co₂P, Zr₂Co, HfCo₂, FeGe, FeSi and Cr₃Si lay about 0.1 to 0.2 eV per atom above measured ones, but those of Pt's alloys with Cr or Fe (CrPt₃, FePt, FePt₃ and Fe₃Pt) lay about as far below."], "structure": {"cell": {"a": 6.179, "b": 3.631, "c": 6.972}, "sites": [["Ta", "4c", 0.0193, 0.25, 0.1799], ["Co", "4c", 0.1404, 0.25, 0.564], ["Si", "4c", 0.2756, 0.25, 0.883]], "relaxed_in": "r²SCAN", "before_relaxation": {"source": "a calculated one from the Materials Project", "space_group": "Pnma", "cell": {"a": 6.216, "b": 3.654, "c": 7.031}, "sites": [["Ta", "4c", 0.0202, 0.25, 0.18], ["Co", "4c", 0.142, 0.25, 0.5641], ["Si", "4c", 0.2751, 0.25, 0.8831]]}}, "values": {"formation_energy_eV_per_atom": -0.676, "energy_above_hull_meV_per_atom": 0, "cohesive_energy_eV_per_atom": 6.46, "band_gap_eV": 0.0, "states_at_fermi_level_per_eV_per_atom": 0.22, "unenhanced_sommerfeld_coefficient_mJ_per_K2_per_mol_of_atoms": 0.51, "density_g_per_cm3": 11.38, "volume_Å3_per_atom": 13.03, "magnetic_order": "none", "formation_energy_with_spin_orbit_eV_per_atom": -0.677, "band_gap_with_spin_orbit_eV": 0.0, "states_at_fermi_level_with_spin_orbit_per_eV_per_atom": 0.22, "dimensions_of_bonding": 3, "is_polar": false, "nearest_neighbours_Å": {"Co–Si": 2.27, "Ta–Si": 2.61}, "neighbours": {"Ta": "5 Si (3 at 2.61 and 2 at 2.63 Å), 6 Co (2 at 2.73, 1 at 2.78 and 3 at 2.89 Å) and 4 Ta (2 at 3.11 and 2 at 3.24 Å)", "Co": "4 Si (2 at 2.27, 1 at 2.28 and 1 at 2.38 Å), 2 Co at 2.66 Å and 6 Ta (2 at 2.73, 1 at 2.78 and 3 at 2.89 Å) [distorted cuboctahedron]", "Si": "4 Co (2 at 2.27, 1 at 2.28 and 1 at 2.38 Å) and 5 Ta (3 at 2.61 and 2 at 2.63 Å)"}, "shortest_distances_of_other_pairs_Å": {"Si–Si": 3.6}, "lowest_mixture_of_other_formulas": [{"formula": "Ta6Co16Si7", "space_group": "Fm-3m", "share_of_atoms": 0.483, "formation_energy_eV_per_atom": -0.483, "structure_is_from": "the Materials Project"}, {"formula": "Ta5Si3", "space_group": "I4/mcm", "share_of_atoms": 0.267, "formation_energy_eV_per_atom": -0.669, "structure_is_from": "the Materials Project"}, {"formula": "Ta4Co4Si7", "space_group": "I4/mmm", "share_of_atoms": 0.25, "formation_energy_eV_per_atom": -0.582, "structure_is_from": "the Materials Project"}], "energy_above_that_mixture_meV_per_atom": -119}, "notes_on_the_results": {"notes": ["Learned potentials relaxed some other structures of this formula and put them higher, and DFT didn't calculate them. The nearest is in space group P-62m, and is estimated to lie about 110 meV per atom higher.", "The relaxed crystal is itself among the listed phases, one from the Materials Project, and the Materials Project or the COD lists a sample in its space group.", "No lower state came from starting with parallel or opposed spins.", "It has no gap, as the valence and conduction bands overlap, by at least 0.35 eV.", "With spin–orbit coupling it has no gap, as the valence and conduction bands overlap by at least 0.31 eV. Without it there is none, as they overlap by at least 0.35 eV. The two overlaps come from different k-points, so a change in them needn't all be the coupling's."]}, "run_times": {"relaxation_and_ground_state": ["r²SCAN single point, 8 runs (12 atoms): from 6 s (240 k-points, light settings) to 76 s (224 k-points, spin-polarised, light settings) on 4 vCPUs (AMD EPYC), summing to 5.2 min.", "r²SCAN single point, 4 runs: from 7 s (12 atoms, 588 k-points) to 36 s (24 atoms, 120 k-points, spin-polarised, light settings) on 16 vCPUs (AMD EPYC), summing to 97 s.", "r²SCAN relaxation (12 atoms, 240 k-points, 7 steps): 41 s on 16 vCPUs (AMD EPYC).", "r²SCAN single point with band energies, 2 runs (12 atoms, 320 k-points): 14 s (bands at 254 k-points) and 24 s (bands at 764 k-points) on 16 vCPUs (AMD EPYC).", "r²SCAN single point with band energies, 2 runs (12 atoms, 320 k-points): 13 s (bands at 30 k-points) and 14 s (bands at 20 k-points) on 4 vCPUs (AMD EPYC).", "r²SCAN single point with density of states (12 atoms, 128 k-points, 1,024-point k-mesh for the density of states): 12 s on 16 vCPUs (AMD EPYC).", "r²SCAN+SOC single point with density of states (12 atoms, 128 k-points, 1,024-point k-mesh for the density of states): 2.0 min on 16 vCPUs (AMD EPYC).", "r²SCAN+SOC single point with band energies (12 atoms, 128 k-points, bands at 15 k-points): 51 s on 16 vCPUs (AMD EPYC).", "Together these used 2.0 vCPU-hours."]}}